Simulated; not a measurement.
{"property": "adsorption energy", "adsorbate": "GaCl3", "adsorbate_name": "gallium trichloride", "adsorbate_formula": "Cl3Ga", "surface": "bare wurtzite ZnO(10-10)", "series": ["Adsorption of compounds of Ga on bare wurtzite ZnO(10-10), changing the ligands", "Adsorption of the compounds MCl3 on bare wurtzite ZnO(10-10), changing the central atom M", "Adsorption of GaCl3 on bare oxides, changing the oxide"], "definition": "The energy of the slab with one adsorbate, less those of the relaxed clean slab and the free adsorbate, so that a negative one means binding. It has no zero-point, thermal or spin–orbit term.", "method": "Plane-wave PAW DFT, with a dipole correction and Gaussian smearing of 0.01 eV, extrapolated to none. r²SCAN+rVV10 relaxed the slabs at a cutoff of 570 eV with the Γ point. rev-vdW-DF2, RPBE-D3, HSE06-D3 and ωB97M-V are self-consistent single points on those structures, at 510 eV (570 for ωB97M-V). D3 is the dftd3 library's, with zero damping for RPBE and Becke–Johnson damping for HSE06. The free adsorbate is in a box, at Γ. The DFT code's cutoffs are the middle of a smooth edge, and its single points have its search for lower electronic states. The slab's runs have no spin, and that with the adsorbate was tested for a magnetic state.", "slab": "The slab was cut from the bulk crystal, with 4 bilayers, of which the lowest 2 are held. Its back is bare and relaxed. Its cell has 64 Zn and 64 O, and one adsorbate on one side, which is 0.75 per nm².", "search": "The learned potential PET-MAD with D3 and another learned potential proposed poses from 208 starts and 48 further moves. DFT took a few steps in 10 trials, and went on to relax 3. The search was for the whole molecule, and didn't look for its reactions, whose products may lie much lower. Starts were put in contact, so a barrier may lie between the gas and a structure here.", "known_errors": "Against 25 measured energies of small molecules on bare MgO, TiO₂ and ZnO, r²SCAN+rVV10 passed our check. It missed them by 0.12 eV on average (20% of their mean), always binding too strongly, and changes between like cases by 0.08 eV (23%). The other methods' errors in the energies were 9% in rev-vdW-DF2, 17% in RPBE-D3, 24% in HSE06-D3 and 19% in ωB97M-V. None of those adsorbates had Cl or Ga, so this case counts as unchecked. In 76 adsorptions of molecules on silicon and, less often, its oxide and nitride, mostly weak ones, the mean differences from our values corrected to CCSD(T) were 8% (0.05 eV) for r²SCAN+rVV10, 10% for rev-vdW-DF2, 12% for ωB97M-V, 15% for RPBE-D3 and 17% for HSE06-D3. In 70 random cases, two searches that were at least as thorough as this one differed by over 0.05 eV in five (by up to 1.2 eV, or about 50%), and in a sixth only one of them found a minimum with the molecule whole. So a lower structure is missed in a few per cent or more. In 25 cases, 1.3 to 2 times the area moved the energy by 0.02 eV on average (1%), and 0.19 at most. In 27 cases on nine crystalline faces, a slab half as thick again moved it by 0.01 eV on average (1%) and 0.08 at most, but on rutile TiO₂(110) the thickness moved it by up to 0.3 eV (12%).", "notes": ["The energies count from a single molecule, but its vapour can be largely dimers or larger clusters, from which it would bind less strongly."], "adsorption_energy_eV": {"r²SCAN+rVV10": -3.11, "rev-vdW-DF2": -2.63, "RPBE-D3": -2.72, "HSE06-D3": -3.15, "ωB97M-V": -3.14}, "agreement": "The 5 functionals agree on the sign. They span 0.52 eV, or 17% of r²SCAN+rVV10's value.", "log10_of_the_desorption_rate_per_s": {"about": "Only an estimate, which takes the binding energy for the barrier. Its prefactor of 1e16 per second is assumed, and could be off by two or three powers of ten. Each 0.1 eV of error in the energy is about another, and r²SCAN+rVV10 mostly binds too strongly, so the true rate is probably higher, and may lie outside the range. A reaction may come first.", "150 °C": {"r²SCAN+rVV10": -21, "range_over_the_functionals": [-22, -15]}, "300 °C": {"r²SCAN+rVV10": -11, "range_over_the_functionals": [-12, -7]}}, "in_r²SCAN+rVV10": {"geometry": {"about": "A bond here is a distance within 0.4 Å of the sum of two covalent radii, or 0.3 Å with H.", "binding": "Its Ga is bonded to 2 O of the surface; 2 of its Cl are each bonded to 1 Zn of the surface.", "bonds_to_the_surface": {"adsorbate Ga (which had bonds to 3 Cl) to surface O (which had bonds to 3 Zn)": {"ang": [1.96, 1.98], "bond_index_ICOBI": [0.53, 0.52]}, "adsorbate Cl (which had bonds to 1 Ga) to surface Zn (which had bonds to 3 O)": {"ang": [2.37, 2.38], "bond_index_ICOBI": [0.22, 0.22]}}, "height_of_its_lowest_Ga_over_the_outermost_O_ang": 1.25, "its_most_changed_bonds_free_and_adsorbed_ang": {"Ga–Cl": [[2.1, 2.35], [2.1, 2.343], [2.1, 2.253]]}, "angles_free_and_adsorbed_deg": {"at its bonded Ga": [[120.0, 120.0, 120.0], [86.7, 113.2, 117.8]]}, "largest_move_in_the_slab_but_for_H_ang": {"Zn": 0.6}, "shortest_distance_to_its_periodic_images_ang": 7.01}, "parts_of_the_energy_eV": {"straining_the_slab": 1.73, "straining_the_adsorbate": 1.98, "joining_the_two_in_those_shapes": -6.82}, "rVV10's_term_within_the_whole_eV": -0.48, "bader_charges_e": {"net_on_the_adsorbate's_atoms": -0.01, "at_its_closest_bonds_before_and_after": {"adsorbate Ga (which had bonds to 3 Cl)": [1.61, 1.78], "surface O (which had bonds to 3 Zn)": [-1.25, -1.29], "adsorbate Cl (which had bonds to 1 Ga)": [-0.54, -0.6], "surface Zn (which had bonds to 3 O)": [1.25, 1.27]}}, "dipole_of_the_free_adsorbate_debye": 0.0, "shift_of_the_vacuum_level_on_adsorption_eV": 0.33, "vibrations": {"about": "Harmonic and unscaled. The slab is fixed but for atoms bonded to the adsorbate (unless 6.5 or more times as heavy as their partner), so some modes are partly the slab's. The zero-point change is with all of it fixed. The adsorbed list has only modes with over 12% of their kinetic energy on the adsorbate, so it may lack the Ga–O stretching against the surface, in which mostly the slab's lighter atom moves. Modes against the surface are rough, and those under 100 cm⁻¹ aren't listed.", "free_per_cm": [464, 464, 378, 138, 125, 125], "adsorbed_per_cm": [332, 293, 271, 269, 237, 218, 188, 184, 172, 152, 144, 139, 126, 119], "change_of_zero_point_energy_on_adsorption_eV": 0.03}, "other_relaxed_structures": [{"binding": "Its Ga is bonded to 1 O of the surface; 2 of its Cl are each bonded to 1 Zn of the surface.", "closest_bonds": ["adsorbate Ga (which had bonds to 3 Cl) to surface O (which had bonds to 3 Zn), 1.84 Å", "adsorbate Cl (which had bonds to 1 Ga) to surface Zn (which had bonds to 3 O), 2.45 Å"], "energy_from_the_same_zero_eV": -2.89}], "structure": {"about": "In Å, from the slab's nearest atom, with z along the outward normal.", "cell_ang": [[12.903, 0.0, 0.0], [0.0, 10.392, 0.0], [0.0, 0.0, 30.0]], "adsorbate": ["Ga -1.34 0.47 1.36", "Cl 0.27 1.97 2.17", "Cl -2.95 1.96 2.18", "Cl -1.21 -1.57 2.30"], "nearest_atoms_of_the_slab": ["O 0.00 0.00 0.00", "O -2.74 -0.03 0.04", "Zn 0.24 3.26 0.18", "Zn -2.98 3.26 0.19", "Zn -1.38 0.72 -1.25", "Zn 0.15 -1.93 -0.01", "Zn -2.93 -1.92 -0.13", "O -1.38 2.58 -0.80", "O -1.37 -2.71 -0.88", "O 1.81 2.54 -0.79", "O -4.56 2.54 -0.78", "Zn 1.80 0.60 -0.64", "Zn -4.55 0.60 -0.62", "O 0.23 5.13 0.14", "O -2.99 5.13 0.14"]}}, "orbital_levels_from_the_vacuum_eV": {"about": "A thin slab's edges differ from a thick crystal's, and may be those of either face. An empty level within 1.2 eV of the vacuum is left out.", "r²SCAN+rVV10": {"clean_slab_over_the_whole_zone": {"highest_filled": -5.9, "lowest_empty": -4.64}, "free_adsorbate": {"highest_filled": -8.37, "lowest_empty": -2.71}, "with_the_adsorbate_on_the_mesh": {"highest_filled": -6.23, "lowest_empty": -4.94, "shares_of_those_on_the_adsorbate": [0.0, 0.02]}}, "HSE06": {"clean_slab_over_the_whole_zone": {"highest_filled": -6.7, "lowest_empty": -4.16}, "free_adsorbate": {"highest_filled": -9.06, "lowest_empty": -2.45}, "with_the_adsorbate_on_the_mesh": {"highest_filled": -7.08, "lowest_empty": -4.52, "shares_of_those_on_the_adsorbate": [0.0, 0.02]}}}, "runs_below": "They are those on the slab with its adsorbate, and any that ran out of memory. The references' had like inputs, and are left out with their warnings. The first steps were stopped after six on purpose, which the DFT code can call a failure.", "run_times": ["relaxations with a learned potential, and not DFT (132 atoms): 20 s on one shared H100.", "search for poses with the learned potential PET-MAD-S 1.6.0 and D3 (132 atoms): 936 s on 16 vCPUs (AMD EPYC).", "r²SCAN+rVV10 first steps from several poses in the DFT code, 3 runs (132 atoms): 172 to 346 s each on 8 vCPUs (AMD EPYC).", "r²SCAN+rVV10 relaxation (132 atoms): 130 s on 8 vCPUs (AMD EPYC).", "r²SCAN+rVV10 forces at displaced structures, for vibrations, in the DFT code (132 atoms): 1,347 s on 8 vCPUs (AMD EPYC).", "r²SCAN+rVV10 single point, 2 runs (132 atoms): 155 to 316 s each on 8 vCPUs (AMD EPYC).", "rev-vdW-DF2 and RPBE single points (132 atoms): 85 s on 8 vCPUs (Intel Xeon).", "HSE06 single point (132 atoms): 776 s on 8 vCPUs (Intel Xeon).", "ωB97M-V single point (132 atoms): 3,571 s on 8 vCPUs (Intel Xeon)."]}